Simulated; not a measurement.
{"formula": "FeZr2S4", "space_group": "Cm", "property": "magnetic ordering temperature, exchange couplings and magnons", "method": {"name": "r²SCAN fit to collinear orders' energies, with a classical Monte Carlo", "program": "The DFT code and UppASD 6.0.2", "known_error": "On insulators in our tests, it came within a quarter of the measured ordering temperature for 8 of 17, and was mostly too high."}, "notes": ["These values belong to the calculated collinear order, which may well not be the real one, and another order would have others.", "The couplings are from the energies of collinear orders, with the relaxed crystal held. 18 runs were made, in cells of up to 28 atoms. The k-meshes have 36 to 100 points.", "The Curie–Weiss temperature is much rougher than an ordering temperature, and can have the wrong sign where couplings compete.", "A coupling's neighbours are the number of such pairs that an atom of its first site has, on average.", "With the same couplings, quantum spins S would have mean-field and Curie–Weiss temperatures (S + 1)/S times as large as these classical ones.", "For Cr, Mn, Fe and Ni, r²SCAN's couplings are about 1.2 to 2.2 times too strong (judging by Alaei et al., arXiv:2504.15764). Classical spins order too low, which partly hides that in the temperature.", "The remaining notes are on the crystal's structure and ground state.", "r²SCAN's large moments can open a gap in a chalcogenide or pnictide of Fe, Co or Ni that is really a metal, as FeSe is, though a real gap may also be over twice as wide.", "r²SCAN can choose the wrong magnetic order, or give one to a crystal that really has none.", "r²SCAN puts the magnetic metals Cr, Fe and Co too low in energy beside many of their compounds, so this crystal's energy above the hull may be too high."], "caution": "Some of these results are doubtful; see the notes after them.", "structure": {"cell": {"a": 13.494, "b": 3.693, "c": 6.325, "beta": 117.74}, "sites": [["Fe", "2a", 0, 0, 0], ["Zr", "2a", 0.1819, 0, 0.859], ["Zr", "2a", 0.6765, 0, 0.3302], ["S", "2a", 0.0573, 0, 0.3978], ["S", "2a", 0.3055, 0, 0.3041], ["S", "2a", 0.5501, 0, 0.8729], ["S", "2a", 0.8042, 0, 0.804]], "relaxed_in": "r²SCAN", "starting_structure": "a calculated one from the Materials Project"}, "values": {"neel_temperature_K": null, "mean_field_temperature_K": null, "curie_weiss_temperature_K": -76, "model_keeps_the_order": null, "magnon_bandwidth_meV": null, "mean_spins_with_what_they_induce_μB": {"Fe": 2.0}, "chief_couplings": [{"pair": "Fe–Fe", "distance_Å": 3.69, "neighbours": 2, "spins": "opposed", "J_meV": -8.9}, {"pair": "Fe–Fe", "distance_Å": 6.32, "neighbours": 2, "spins": "parallel", "J_meV": -1.3}, {"pair": "Fe–Fe", "distance_Å": 6.99, "neighbours": 4, "spins": "half opposed", "J_meV": 1.3}, {"pair": "Fe–Fe", "distance_Å": 7.01, "neighbours": 4, "spins": "half opposed", "J_meV": 2.0}, {"pair": "Fe–Fe", "distance_Å": 7.32, "neighbours": 4, "spins": "opposed", "J_meV": -2.1}, {"pair": "Fe–Fe", "distance_Å": 7.39, "neighbours": 2, "spins": "parallel", "J_meV": -2.0}]}, "ground_state": {"method": "r²SCAN", "program": "dft", "energy_above_hull_meV_per_atom": 25, "magnetic_order": "antiferromagnetic"}, "notes_on_the_results": {"notes": ["They are fitted to E = −Σ J e·e over pairs of unit vectors, so a positive J favours parallel spins. There are 6 couplings, out to 7.4 Å, which take in those of longer bonds. The fit misses the energies by 0.94 meV per spin, where those energies span 33 meV per spin. So large a misfit could hide weak couplings that matter, so the results are rough.", "All of one atom's couplings add up to: Fe +19.7 meV. In such a sum each counts as positive where it favours this order. In the model, parallel spins lie 20 meV per spin above this order, with the structure held.", "Cooled in UppASD, the model ends in a spiral or canted state, 0.96 meV per spin below this order. That gain is 8.8% of the cooled state's energy. In that state the Fe–Fe pairs at 6.99 Å that are opposed in this order have a mean cosine of +0.21, and the Fe–Fe pairs at 7.01 Å that are opposed in this order have a mean cosine of +0.21. The gain is under twice what the fit misses its own energies by, so it doesn't show which state is really lower.", "In a classical Monte Carlo (UppASD) the cooled state orders at 42 K, against 83 K in mean field. Since that state isn't the collinear order that was calculated, neither of its temperatures is given as a value.", "The remaining notes are on the crystal's structure and ground state.", "Learned potentials relaxed some other structures of this formula and put them higher, and DFT didn't calculate them, so one may still be lower.", "A non-collinear magnetic order, of which none was calculated, is likely to be lower."]}, "run_times": {"this_property": ["r²SCAN single point, 18 runs (spin-polarised): from 14 s (14 atoms, 72 k-points) to 46 s (28 atoms, 40 k-points) on 16 vCPUs (AMD EPYC), summing to 7.2 min.", "UppASD, classical Heisenberg Monte Carlo temperature scan with the model's ground state (2 spins and 18 couplings per cell, supercells of some thousands of spins): 20 s on 16 vCPUs (Intel Xeon).", "Together these used 2.0 vCPU-hours."]}}